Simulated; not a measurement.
{"formula": "NaCuZrTe2S", "space_group": "C2/m", "property": "Bader charges", "method": {"name": "r²SCAN, with Bader's analysis of the density", "program": "our DFT code", "known_error": "In our tests on over 100 crystals, our DFT code's and VASP's mean charges of an element differed by 0.01 e in the median, and by about 0.3 e at most, in perchlorates, where our DFT code's match a calculation with all the electrons."}, "notes": ["Sites are numbered by element in the order of the structure's list, and are given only where an element's atoms differ by 0.05 e or more.", "A Bader charge is not an oxidation state: in a salt it's usually smaller, and in an alloy it also counts how the atoms share the space.", "Our own script averages the atoms' charges, and gives any maximum of the density on a bond between two like atoms of a non-metal or metalloid to those atoms.", "Electrons between the atoms, as in an electride, count as an atom's unless the density has a maximum there.", "The values leave out spin–orbit coupling.", "The remaining notes are on the crystal's structure and ground state.", "r²SCAN puts Cu's and Ag's filled d levels too high, so such a compound's gap is typically 0.6 to 1.1 eV too narrow, and can close."], "values": {"mean_charges_e": {"Na": 0.88, "Cu": 0.2, "Zr": 1.9, "Te": -0.87, "S": -1.24}, "charges_of_unlike_sites_e": {"Zr1": 1.77, "Zr2": 2.03}, "mean_basin_volumes_Å3": {"Na": 10.2, "Cu": 14.6, "Zr": 14.3, "Te": 38.6, "S": 30.6}}, "structure": {"cell": {"a": 14.184, "b": 3.901, "c": 10.645, "beta": 94.11}, "sites": [["Na", "4i", 0.2319, 0, 0.3194], ["Cu", "4i", 0.4693, 0, 0.7399], ["Zr", "2a", 0, 0, 0], ["Zr", "2c", 0, 0, 0.5], ["Te", "4i", 0.0905, 0, 0.7567], ["Te", "4i", 0.3578, 0, 0.919], ["S", "4i", 0.3841, 0, 0.5492]], "relaxed_in": "r²SCAN", "starting_structure": "a calculated one from the Open Quantum Materials Database"}, "ground_state": {"method": "r²SCAN", "program": "our DFT code", "energy_above_hull_meV_per_atom": 30, "magnetic_order": "none"}, "run_times": {"this_property": ["Our DFT code, r²SCAN single point with Bader charges (12 atoms, 320 k-points): 38 s on 16 vCPUs (Intel Xeon)."]}}